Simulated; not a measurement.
{"formula": "C6H11Cl3O2", "space_group": "P2_1", "property": "band gap", "method": {"name": "HSE06, without phonons or spin–orbit coupling, but for the values that name the coupling", "program": "dft", "known_error": "In our tests on crystals of molecules or rare-gas atoms, HSE06's gap was 2 to 4.6 eV narrower than our G₀W₀'s and 3.8 narrower than one measured band gap, though 0.3 above one edge of absorption."}, "notes": ["Coordinates of k are in the reciprocal axes of the conventional cell.", "The remaining notes are on the crystal's structure and ground state.", "Another structure of this formula, in space group P2_1/c, lies 6 meV per atom below the crystal."], "values": {"band_gap_eV": 7.16, "gap_type": "direct", "valence_top_at": "zone-boundary point k = (0.5, 0, 0)", "conduction_bottom_at": "zone-boundary point k = (0.5, 0, 0)", "least_direct_gap_eV": 7.16, "band_gap_with_spin_orbit_eV": 7.15}, "structure": {"cell": {"a": 7.838, "b": 5.932, "c": 9.532, "beta": 96.85}, "sites": [["C", "2a", 0.0432, 0, 0.1983], ["C", "2a", 0.0637, 0.626, 0.704], ["C", "2a", 0.1702, 0.8349, 0.2762], ["C", "2a", 0.189, 0.8002, 0.7776], ["C", "2a", 0.2964, 0.9094, 0.6728], ["C", "2a", 0.4285, 0.7586, 0.6175], ["H", "2a", 0.0412, 0.7261, 0.4324], ["H", "2a", 0.0848, 0.3779, 0.3726], ["H", "2a", 0.0409, 0.4126, 0.8831], ["H", "2a", 0.1163, 0.9302, 0.8252], ["H", "2a", 0.1375, 0.4972, 0.655], ["H", "2a", 0.2074, 0.9771, 0.5865], ["H", "2a", 0.2397, 0.749, 0.1997], ["H", "2a", 0.2627, 0.9262, 0.3504], ["H", "2a", 0.3645, 0.6135, 0.5637], ["H", "2a", 0.4786, 0.1987, 0.2966], ["H", "2a", 0.496, 0.8485, 0.5412], ["O", "2a", 0.0443, 0.2333, 0.4074], ["O", "2a", 0.083, 0.6668, 0.3466], ["Cl", "2a", 0.1687, 0.1958, 0.1077], ["Cl", "2a", 0.3243, 0.6735, 0.9216], ["Cl", "2a", 0.3987, 0.1587, 0.7535]], "relaxed_in": "r²SCAN+rVV10", "starting_structure": "a measured one from the Crystallography Open Database"}, "ground_state": {"method": "r²SCAN+rVV10", "program": "dft", "energy_above_hull_meV_per_atom": 160, "band_gap_eV": 5.96, "magnetic_order": "none"}, "notes_on_the_results": {"notes": ["The conduction bands are as low at a point near k = (0.27, 0, 0.43), to within 0.01 eV.", "The gap with spin–orbit coupling is HSE06's, less the 0.01 eV that the coupling takes from the gap in r²SCAN on this structure.", "The remaining notes are on the crystal's structure and ground state.", "Its volume ends 7% smaller than in the measured structure from which it began. The calculation leaves out thermal and zero-point expansion."]}, "run_times": {"this_property": ["HSE06 single point with band energies (44 atoms, 18 k-points, bands at 2 k-points): 2.8 min on 16 vCPUs (AMD EPYC).", "r²SCAN single point (44 atoms, 24 k-points): 17 s on 4 vCPUs (Intel Xeon).", "r²SCAN single point (44 atoms, 96 k-points): 23 s on 16 vCPUs (AMD EPYC).", "r²SCAN single point with band energies, 3 runs (44 atoms, 24 k-points): from 17 s (bands at 10 k-points) to 43 s (bands at 67 k-points) on 16 vCPUs (AMD EPYC), summing to 89 s.", "r²SCAN+SOC single point with band energies (44 atoms, 24 k-points, with a search for the band edges): 21 min on 16 vCPUs (AMD EPYC).", "Together these used 6.8 vCPU-hours.", "Of these, the runs added for a study of the band edges with spin–orbit coupling used 6.1 vCPU-hours."]}}